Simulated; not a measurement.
{"formula": "KCmS2", "space_group": "R-3m", "property": "relaxed structure and formation energy", "method": {"name": "r²SCAN+rVV10", "program": "dft", "known_error": "On compounds of Pa to Cm in our tests, with or without rVV10, it missed over 50 measured formation enthalpies by 0.07 to 0.08 eV per atom and 147 volumes by 2.2% on average."}, "notes": ["DFT took every step of the relaxation. No distortion of lower symmetry was looked for, except any that an order of spins or orbitals brings, so the crystal may be unstable against one.", "The values with spin–orbit coupling rest on a further run, with no atom moved and the spins started along c. All the others leave it out. With Pa to Cm we haven't tested the coupling's effect on the formation energy against measurement, and it can differ much between functionals and between programs.", "The hull is built from a list of measured and predicted phases of these elements, in the same method. Most of those were relaxed by a learned potential and then loosely by DFT, which in a few left the potential's cell as it was.", "In our tests the cohesive energies of Th to Cm missed by up to 1 eV per atom.", "The density takes Cm's mass number as 247.", "Nearly all the compounds of Cm from which the hull is built are copies of like elements' compounds, so a missing competing phase is likelier than usual.", "Curium has no stable isotope, so this crystal is radioactive.", "A non-collinear magnetic order, of which none was calculated, may be lower.", "Its gap is called direct or indirect in the zone of the magnetic cell, which is twice as large as the crystal's primitive cell and folds its bands.", "The gap in r²SCAN+rVV10 is typically 20 to 30% too narrow, by our tests.", "With spin–orbit coupling a gap in r²SCAN+rVV10 is usually too narrow, so it needn't be nearer the real one than the gap without.", "r²SCAN+rVV10 can choose the wrong magnetic order, or give one to a crystal that really has none."], "structure": {"cell": {"a": 4.11, "c": 21.824}, "sites": [["K", "3a", 0, 0, 0], ["Cm", "3b", 0, 0, 0.5], ["S", "6c", 0, 0, 0.236]], "relaxed_in": "r²SCAN+rVV10", "before_relaxation": {"source": "a calculated one, made by putting other elements into a structure from the Materials Project or the Crystallography Open Database, with its cell estimated from like compounds, by learned potentials and a fit to DFT's volumes", "space_group": "R-3m", "cell": {"a": 4.142, "c": 21.838}, "sites": [["K", "3a", 0, 0, 0], ["Cm", "3b", 0, 0, 0.5], ["S", "6c", 0, 0, 0.2346]]}}, "values": {"formation_energy_eV_per_atom": -2.08, "energy_above_hull_meV_per_atom": 0, "cohesive_energy_eV_per_atom": 4.88, "band_gap_eV": 2.44, "gap_is_direct": true, "least_direct_gap_eV": 2.44, "density_g_per_cm3": 5.47, "volume_Å3_per_atom": 26.61, "magnetic_order": "antiferromagnetic", "kind_of_order_is_decided_in_this_method": true, "net_moment_μB_per_formula_unit": 0.0, "formation_energy_with_spin_orbit_eV_per_atom": -2.065, "band_gap_with_spin_orbit_eV": 2.29, "dimensions_of_bonding": 3, "is_polar": false, "nearest_neighbours_Å": {"Cm–S": 2.81, "K–S": 3.19}, "neighbours": {"K": "6 S at 3.19 Å [KS₆ octahedron, angles 80 to 100°]", "Cm": "6 S at 2.81 Å [CmS₆ octahedron, angles 86 to 94°]", "S": "3 Cm at 2.81 Å and 3 K at 3.19 Å"}, "lowest_mixture_of_other_formulas": [{"formula": "Cm2S3", "space_group": "Pnma", "share_of_atoms": 0.625, "formation_energy_eV_per_atom": -2.291, "structure_is_by_analogy": true}, {"formula": "K2S", "space_group": "Fm-3m", "share_of_atoms": 0.375, "formation_energy_eV_per_atom": -1.27, "structure_is_from": "the Materials Project"}], "energy_above_that_mixture_meV_per_atom": -172}, "notes_on_the_results": {"notes": ["Through its 6 S, Cm shares edges with 6 Cm. That count leaves out K.", "The formation energy is relative to bcc K, antiferromagnetic distorted double hcp Cm and orthorhombic S₈.", "Another structure of this formula, one built by analogy with a form of CsGdS₂, in space group P6_3/mmc, lies 7 meV per atom above the crystal.", "The relaxed crystal is itself among the listed phases, one built by analogy with a form of KCeS₂."]}, "run_times": {"relaxation_and_ground_state": ["r²SCAN+rVV10 single point, 8 runs (spin-polarised): from 7 s (4 atoms, 98 k-points, light settings) to 27 s (4 atoms, 392 k-points) on 4 vCPUs, summing to 1.8 min.", "r²SCAN+rVV10 single point, 2 runs (spin-polarised): 12 s (8 atoms, 196 k-points) and 16 s (16 atoms, 32 k-points, light settings) on 16 vCPUs (AMD EPYC).", "r²SCAN+rVV10 relaxation (4 atoms, 108 k-points, spin-polarised, 6 steps): 54 s on 4 vCPUs (Intel Xeon).", "r²SCAN+rVV10 single point with band energies, 2 runs (8 atoms, 196 k-points, spin-polarised): 12 s (bands at 21 k-points) and 21 s (bands at 111 k-points) on 16 vCPUs (AMD EPYC).", "r²SCAN+rVV10 single point with band energies (8 atoms, 32 k-points, bands at 12 k-points, spin-polarised): 32 s on 4 vCPUs (Intel Xeon).", "r²SCAN+rVV10+SOC single point with band energies, 2 runs (8 atoms, 32 k-points): 37 s (bands at 12 k-points) and 1.8 min (with a search for the band edges over many further k-points) on 16 vCPUs (AMD EPYC).", "Together these used 68 vCPU-minutes."]}}